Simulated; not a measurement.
{"formula": "CaMgRh", "space_group": "Pnma", "property": "relaxed structure and formation energy", "method": {"name": "r²SCAN", "program": "dft", "known_error": "On alloys and other crystals with few anions or none in our tests, it missed measured formation enthalpies by 0.05 eV per atom and volumes by 1.5% on average. Its competing phases and elements may have used any of our builds. Put on one zero, their energies agreed within 0.13 meV per atom in nine of ten, but about one magnetic run in fifty ended in another state."}, "notes": ["A learned potential took the relaxation's first steps, and DFT finished it. No distortion of lower symmetry was looked for, except any that an order of spins or orbitals brings, so the crystal may be unstable against one.", "The hull is built from a list of measured and predicted phases of these elements, in the same method. Most of those were relaxed by a learned potential and then loosely by DFT, which in a few left the potential's cell as it was.", "In our tests the cohesive energies of 22 transition metals missed by 0.4 eV per atom on average, and a compound carries its elements' errors in proportion.", "The states at the Fermi level are averaged over about 0.1 eV.", "The formation energy is relative to fcc Ca, hcp Mg and fcc Rh.", "Our list of phases has no other structure of this formula, so none was compared."], "structure": {"cell": {"a": 7.205, "b": 4.173, "c": 8.376}, "sites": [["Ca", "4c", 0.0268, 0.25, 0.1737], ["Mg", "4c", 0.1392, 0.25, 0.5574], ["Rh", "4c", 0.2733, 0.25, 0.8683]], "relaxed_in": "r²SCAN", "before_relaxation": {"source": "a calculated one from the Alexandria database", "space_group": "Pnma", "cell": {"a": 7.186, "b": 4.235, "c": 8.414}, "sites": [["Ca", "4c", 0.0274, 0.25, 0.1741], ["Mg", "4c", 0.141, 0.25, 0.558], ["Rh", "4c", 0.272, 0.25, 0.8689]]}}, "values": {"formation_energy_eV_per_atom": -0.398, "energy_above_hull_meV_per_atom": 8, "cohesive_energy_eV_per_atom": 3.48, "band_gap_eV": 0.0, "states_at_fermi_level_per_eV_per_atom": 0.37, "unenhanced_sommerfeld_coefficient_mJ_per_K2_per_mol_of_atoms": 0.88, "density_g_per_cm3": 4.41, "volume_Å3_per_atom": 20.99, "magnetic_order": "none", "dimensions_of_bonding": 3, "is_polar": false, "nearest_neighbours_Å": {"Mg–Rh": 2.69, "Ca–Rh": 3.01}, "neighbours": {"Ca": "5 Rh (2 at 3.01, 2 at 3.03 and 1 at 3.11 Å), 6 Mg at 3.30 to 3.40 Å and 2 Ca at 3.60 Å", "Mg": "4 Rh (2 at 2.69, 1 at 2.71 and 1 at 2.78 Å), 2 Mg at 3.05 Å and 6 Ca at 3.30 to 3.40 Å [distorted cuboctahedron]", "Rh": "4 Mg (2 at 2.69, 1 at 2.71 and 1 at 2.78 Å) and 5 Ca (2 at 3.01, 2 at 3.03 and 1 at 3.11 Å)"}, "lowest_mixture_of_other_formulas": [{"formula": "Ca2MgRh2", "space_group": "Immm", "share_of_atoms": 0.556, "formation_energy_eV_per_atom": -0.423, "structure_is_from": "OQMD"}, {"formula": "CaMg2Rh", "space_group": "Pnma", "share_of_atoms": 0.444, "formation_energy_eV_per_atom": -0.385, "structure_is_by_analogy": true}], "energy_above_that_mixture_meV_per_atom": 8}, "notes_on_the_results": {"notes": ["The relaxed crystal is itself among the listed phases, one from OQMD.", "No lower state came from starting with parallel or opposed spins."]}, "run_times": {"relaxation_and_ground_state": ["The learned potential PET-MAD, first guess at the structure, which DFT may not use (12 atoms): 14 s on 4 vCPUs (AMD EPYC).", "r²SCAN single point, 7 runs (12 atoms): from 13 s (144 k-points, light settings) to 44 s (144 k-points, spin-polarised, light settings) on 4 vCPUs (AMD EPYC), summing to 3.0 min.", "r²SCAN single point, 4 runs: from 10 s (12 atoms, 360 k-points) to 17 s (24 atoms, 72 k-points, spin-polarised, light settings) on 16 vCPUs (AMD EPYC), summing to 50 s.", "r²SCAN relaxation, 2 runs (12 atoms, 4 steps): 12 s (168 k-points) and 16 s (360 k-points) on 16 vCPUs (AMD EPYC).", "r²SCAN single point with band energies (12 atoms, 168 k-points, bands at 186 k-points): 11 s on 16 vCPUs (AMD EPYC).", "Together these used 37 vCPU-minutes."]}}